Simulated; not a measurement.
{"film": "Ni", "face": "Ni(111)", "precursor": "NiCl2", "co_reactants": ["O2"], "about": "A calculated cycle of thermal atomic layer deposition (ALD), in growth on one face of the film itself, so it says nothing of nucleation on another material. Its values are calculated, and use a measurement only where they say so. The precursor and the process may never have been tried, and volatility wasn't calculated. * marks an adsorbed species, (g) a gas and (s) a solid. Formulas show which atoms are joined, and no multiple bonds.", "caveat": "In rev-vdW-DF2's tests of this slab with Cl, CO and an adatom, a finer k-mesh than the energies' moved an energy of adsorption by up to 0.01 eV (0.8%), a wider cell (where the site was the same) by 0.007 eV (0.4%), and more held layers by 0.01 eV (0.6%), where the percentages are of those energies' mean size. r²SCAN+rVV10 makes the clean slab a stronger magnet than rev-vdW-DF2 does (0.81 μB an atom against 0.65), and can stand apart on it: counted from CH₄ and H₂, it puts a C atom 0.48 eV higher, against at most 0.13 on the pure metals without spin.", "series": ["Thermal ALD on Ni(111) with O2, in which the metal's precursor changes", "Thermal ALD on Ni(111) from NiCl2, in which the co-reactant changes", "Thermal ALD from NiCl2 and O2, in which the film or its face changes"], "conditions": "NiCl2 at 10 Pa for 2 s, then O2 at 100 Pa for 10 s, each followed by 5 s in vacuum. Single NiCl2 units are in equilibrium with larger molecules, which are taken to land as such units with no barrier.", "method": {"slab": "The slab was cut from the crystal at rev-vdW-DF2's lattice (a = 3.497 Å), and is 6.1 Å thick, with its lowest 50% of atoms held. It's a magnet in rev-vdW-DF2, with up to 0.7 μB on an atom, and the learned potentials that proposed its structures take no spin.", "dft": "Plane-wave PAW DFT in our DFT code. Each adsorbed fragment and each step was calculated alone on a slab about 11 to 14 Å wide. Learned potentials proposed poses and paths, and rev-vdW-DF2 gave the structures and the adsorbates' harmonic vibrations. r²SCAN+rVV10, optB88-vdW and RPBE are single points on those. optB88-vdW is close kin to rev-vdW-DF2, so their agreement shows little. RPBE has no dispersion, and can leave a molecule unbound on those structures, which acts as a false barrier to its landing, so its kinetics means little for bulky precursors.", "network": "The steps were listed by rule: the loss of each ligand, the scissions of small fragments, chosen transfers of H and of ligands, and the ways to volatile products. A step outside that list may be faster. A metal complex or silane that any of our cycles doses is taken only in the pose in which it lands, even where a step makes it on the face. Some have a form that is lower by 0.2 to about 2 eV, so such a step can be far too slow.", "rates": "Harmonic transition-state theory, on the adsorbates' own modes less a saddle's lowest, with those under 50 cm⁻¹ raised to that, and ideal gases with their full entropy. There's no tunnelling, and equivalent paths count once. Diffusion and a molecule's landing in its adsorbed state are assumed to have no barrier. An atom joins or leaves a solid, with no barrier, as a bare adatom. On a flat face a lone one usually lies well above the solid, so the last ligand may leave more easily at a real step or island. A metal atom can also do so with one of the face's O, as at a kink, and in a further run with one halogen. Either can give etching, which may or may not be real. Where DFT's layers of a compound film's own elements, or of Al or Zn, gather into islands, atoms also pass straight between those and the solids, which can speed etching as well as growth, though a step's values are a lone adatom's. Other atoms first have to leave theirs.", "simulation": "Our own mean-field rate equations, with 15 sites a nm² and nothing fitted to measurements, ran from the clean face for up to 100 cycles. Residues can go on building up for thousands, so even a growth that isn't marked as still changing may later fall, or stop. By-products never return, one with a metal, Si or B but no C or H leaves no faster than its vapour pressure in that functional allows (where it isn't also a reactant, and the calculated solids and 100 Pa of O2 can make it up; RPBE's is often many powers of ten above the others', and can give false etching), and the face keeps its structure. In a cycle, residues stay on top and block the face, and a solid that their chemical potentials favour is only noted. The precursor was also run by itself, on the steps that all its cycles on this face share, and once more with its metal's carbides, nitrides, oxides and phosphides free to grow and one atomic layer of the film within reach. Any carbon of its own can also become graphite, with no barrier, in a third such run, and in no other. In those three its own O, and its N except on a nitride, are crowded as its other fragments are. No other solid has a surface of its own, so the model can miss the growth of an oxide that ends a real window. The cycles ended sooner only where they repeated exactly, or were very slow to integrate. Any others are marked as still changing if their deposit varied by over 5% plus 0.005 atoms a nm² in the last 30, unless they swing. A swing's mean can depend on the time steps. Bare foreign adatoms that are under 1e-20 a site name no solid, unless the face also holds islands of them, or bare carbon chains.", "crowding": "A fragment's binding weakens as in DFT's layers of it, or of one with the same two or more atoms other than H, and steeply beyond the densest, which a small cell can make too sharp for a large ligand. Any other, and NH3, is raised by the layer's spreading pressure times its van der Waals footprint, and if it's volatile by at most its binding. Any attraction in DFT's layers is left out, unless single atoms gather into islands. A gas with a calculated vapour pressure counts as volatile above 1e-4 Pa, a sharp switch that can itself start or stop the growth. Only this cycle's own layers lend their curves, so another cycle on this face may crowd the same fragment differently. A molecule that may lie on top of the layer takes almost no room, so one that evaporates slowly can pile up past a layer. A metal complex's saddle is raised as its reactants are, and any other by the mean of its two sides. There are no hydrogen bonds between unlike species, so NH3 and H2O are hindered too much. In 5678 of our rev-vdW-DF2 calculations of a fragment or a saddle in a layer of another, made after this rule was chosen, the mean rise was 0.52 eV, and 0.80 eV by this rule, whose mean error was 0.50 eV (77% of the rises' mean size). 40% of those layers were of O, CO, Cl or F, and 75% on pure metals. A full layer can jam, since a step's products need their whole size in it, which can give a false lack of growth. Growth can be very sensitive to those sizes: making one residue 7% smaller cut one cycle's a hundredfold, and giving fragments that differ only in H their own sizes, in place of one, moved some onsets by over 200 K, in several functionals alike. The model also assumes that H crowds only H, that bare metal atoms crowd only each other, that a co-reactant's own O, N, halogen, Si, B, Al or Zn species crowd only each other (but for O beside a halide or oxide precursor), and that all the rest crowd each other. In DFT's layers those groups do crowd each other. The assumption stands in for a real layer's defects and for reactions on top of it, so the groups' amounts can add up to more than a real face holds. One further run has a single group."}, "checks_against_measurements": ["This model missed our pass mark against published processes (70% of each outcome right, and temperatures within 50 K, better than guessing their median and 75% in order). So did an earlier version, whose cases guided its changes. It ran at its own doses, on flat faces, and is fitted to no case, but wasn't built blind to any. Growth counted, self-limited or not, at any temperature that the paper tried, unless one foreign solid stayed favoured. The figures are rev-vdW-DF2's. Its new cases are too few for a pass. Of 6 processes that grew the metal, it grew it in 3, but all of those are just old cases with one more dose. In 6 that grew an oxide or a nitride, it grew no metal, but nothing else either. For 7 precursors, its temperatures of decomposition were a mean 219 K from the published ones (42% of the absolute temperature; +162 K with its sign), or 120 K (23%; +40 K) if their carbon can become graphite, against 85 K for guessing their median. Many of the published ones are only upper bounds, and one is disputed. On the old cases, which are no test of the changes, it grew the metal in 19 of the 24 that did (RPBE in 4, and rev-vdW-DF2 in 2 if every adsorbate crowds every other), and wrongly in 3 of the 11 that didn't. It was off by 78 K (16%; +58 K) in 18 lowest reported temperatures of growth, against 47 K for guessing, and by 267 K (50%; +255 K) in 8 of decomposition, or 126 K (24%; +37 K) with graphite, against 86 K. Temperatures outside 50 to 650 °C count as those ends, and without graphite 9 of the 15 precursors didn't decompose below 650 °C. Most of the processes that grew the metal burn the ligands of Ru, Rh or Ir, and none confirms the model's growth from a chloride, or of a silicide or an aluminide.", "The model also missed our pass mark on published processes for Co, Cu, Ni, Pt, W and four nitrides, with no silicide or aluminide among them. They were listed beforehand, but the model was then changed after runs on closely related cycles, and a few weren't calculated. In rev-vdW-DF2 it grew the metal in 13 of 15 that did (7 if every adsorbate crowds every other, and 4 in RPBE), though two of those were only a Cu precursor's own decomposition. The count stayed at 13 until more of nitrogen's steps were added, which made it 14, but that came after these results had been seen, so the gain is no test. It grew the metal in just 2 of 12 more that had been set aside as poorer tests. It grew a conducting nitride in 2 of 10 that did, and only from 450 °C. Of 28 that gave an oxide, another nitride or nothing, it wrongly grew the conductor in 11 (4 with that crowding), and nothing in 14. With O₂ or O₃ as the only co-reactant, all 12 processes of Co, Cu, Ni and W really gave oxides, but it gave the metal in 7. It was off by a mean 122 K (23% of the absolute temperature; +89 K with its sign) in 11 lowest reported temperatures of growth, most of all on the nitrides, against 79 K for guessing their median. In 11 temperatures of decomposition, many only bounds and none on Cu or Ni, it was off by 264 K (51%; +264 K), or 135 K (26%; +84 K) with graphite, against 66 K. Those figures count as 650 °C the 2 that didn't grow below that, and the 7 that didn't decompose (1 with graphite).", "Against the tabulated enthalpies of 26 whole reactions of 12 precursors (halides, carbonyls and RuO₄), for each molecule of precursor, the mean absolute error was 1.57 eV (47% of the mean size) in rev-vdW-DF2, 1.59 (47%) in r²SCAN+rVV10, 1.94 (57%) in optB88-vdW and 1.76 (52%) in RPBE. Every one was too far uphill in every method, so the methods' spread doesn't show this error. VASP repeated three of them in all but RPBE, and was a further 0.05 to 0.36 eV uphill (2% to 13% of the error). In rev-vdW-DF2, 93 differences between them of over 0.3 eV (5.1 on average) were 15% off, and 95% had the right sign. So rev-vdW-DF2 missed our pass mark (0.5 eV and 15%). For 3 that burn two precursors' ligands, the mean absolute error was 5.53 eV (8.9% of the mean size) in rev-vdW-DF2, 4.46 (7.1%) in r²SCAN+rVV10, 5.67 (9.1%) in optB88-vdW and 4.88 (7.8%) in RPBE. So rev-vdW-DF2 missed our pass mark (the same).", "Against 15 barriers of small molecules on Ru, Rh, Ir and NiAl, derived from measurements (three are those of functionals that match molecular beams, one of them RPBE), the mean absolute error was 0.41 eV (46% of the mean size) in rev-vdW-DF2, 0.50 (55%) in r²SCAN+rVV10, 0.35 (39%) in optB88-vdW and 0.16 (18%) in RPBE. On average rev-vdW-DF2 put the 7 from the gas 0.56 eV (77%) too low, the 5 splittings on the surface 0.29 eV (31%) too low and the 3 recombinations 0.28 eV (22%) too high. In rev-vdW-DF2, 29 differences between them of over 0.2 eV (0.87 on average) were 58% off, and 86% had the right sign. So rev-vdW-DF2 missed our pass mark (0.2 eV and 25%, with differences under 50% off and 85% right in sign). RPBE met it. Trends between faces are barely tested. No measured case had a halogen, a precursor or a large ligand, or was on Mo or a silicide.", "Against 9 binding energies of H, O and small molecules on Ru, Rh and Ir, derived from measurements, the mean absolute error was 0.33 eV (29% of the mean size) in rev-vdW-DF2, 0.49 (43%) in r²SCAN+rVV10, 0.33 (29%) in optB88-vdW and 0.29 (25%) in RPBE. In rev-vdW-DF2, all of them were too strong. RPBE's error is mostly that of NH₃ and two alkanes, which it binds too weakly or not at all. In rev-vdW-DF2, 7 differences between them of over 0.2 eV (0.61 on average) were 25% off, and 100% had the right sign. So rev-vdW-DF2 missed our pass mark (0.2 eV and 25%, with differences under 50% off and 85% right in sign). Trends between faces are barely tested. No measured case had a halogen, a precursor or a large ligand, or was on Mo or a compound."], "this_network": {"fragments": 8, "steps": {"with a saddle": 4, "dropped, since a fragment of theirs falls apart by itself": 1}, "layers": 2}, "how_steps_are_given": "Each functional's list is the reaction energy and the barrier (electronic, in eV), and log10 of the rate constant per second at 200, 300 and 400 °C. All are for the bare face, and count from reactants that lie apart, so crowding changes them. A rate is the constant times each reactant's coverage, and a landing's is for one site at its dose's pressure. The bonds and the prefactor are rev-vdW-DF2's, and the prefactor goes with the electronic barrier at 300 °C. The lists of fastest steps rank only scissions, chosen transfers and desorption, and not additions or most other reverse steps, which may be faster.", "cycle": {"simulation": "rev-vdW-DF2's at 375 °C", "outcome": "unlimited growth, with solid NiO favoured", "its last cycle's balance for each Ni atom, to two figures, without traces but with side reactions, which an endless supply of gas can make huge": "0.98 NiCl2(g) → Ni(s) + Cl2(g)", "doubt": "For its gases to leave at 375 °C, the model's crowding has to weaken their binding: Cl2's by at least 2.3 eV. On a real face they may stay, or react in another way.", "route": "One closed route along that cycle's net flows, for one unit of Ni. Others run beside it, so its net reaction needn't be the balance. By rev-vdW-DF2's free energies, about 1e-3 Pa of each by-product would stop it, and the model lets none build up. On balance this route takes up no O2.", "net": {"reaction": "NiCl2(g) → Ni(s) + Cl2(g)", "electronic energy, and free energy at 200, 300 and 400 °C with each gas at 1 bar, in eV": {"rev-vdW-DF2": [0.29, 0.48, 0.52, 0.56], "r²SCAN+rVV10": [0.85, 1.03, 1.07, 1.11], "optB88-vdW": [0.4, 0.59, 0.63, 0.67], "RPBE": [0.85, 1.04, 1.08, 1.12]}, "agreement": "The functionals agree on the sign at 300 °C, where they differ by up to 0.56 eV, or 68% of its mean size.", "by_other_methods": {"about": "Enthalpy at 298 K, partly from measurement. The gases and the solid's free atoms are in each method, in Gaussians, with rev-vdW-DF2's vibrations. The atoms condense by their elements' measured enthalpies of sublimation (CRC Handbook, 2000), and a compound forms from its elements in rev-vdW-DF2. It has no spin–orbit coupling, whose lowering of a heavy atom would put deposition further downhill. No rate or simulation uses it. Against the tabulated enthalpies of 12 reductions of gaseous halides and oxides by H₂, the mean absolute error was 0.46 eV (20% of the mean size) in ωB97M-V, 0.55 (23%) in ωB97M(2) and 0.35 (15%) in CCSD(T). So ωB97M-V missed our pass mark (0.5 eV and 15%). On the 26 reactions by which the slabs' methods were checked, the mean absolute error was 0.72 eV (21% of the mean size) in ωB97M-V, 0.85 (25%) in ωB97M(2) and 0.32 (9.4%) in CCSD(T). On the 3 that burn ligands, the mean absolute error was 1.68 eV (2.7% of the mean size) in ωB97M-V, 1.68 (2.7%) in ωB97M(2) and 0.32 (2.1%) in CCSD(T) (on the 1 that gave a value). No scored case had Rh or Ir. The double hybrid ωB97M(2) can break down on Ni and Co complexes: it gives 4.0 eV for Ni(CO)4 → Ni + 4 CO, over twice CCSD(T)'s 1.9. No scored case had Co.", "enthalpy_at_25_°C_eV": {"CCSD(T)": 0.78, "ωB97M-V": 0.69, "ωB97M(2)": 0.96}}}, "doses": [{"dose": "NiCl2", "sum": "NiCl2(g) → Ni(s) + 2 Cl*", "steps": [{"step": "NiCl2(g) → NiCl2*", "rev-vdW-DF2": [-3.18, 0.0, 3.4], "r²SCAN+rVV10": [0.0], "optB88-vdW": [-3.14, 0.0, 3.5], "RPBE": [-1.83, 0.0, 3.9]}, {"step": "NiCl2* → NiCl* + Cl*", "rev-vdW-DF2": [0.14, 0.32, 9.3, 9.8, 10.3], "r²SCAN+rVV10": [0.07, 0.27, 9.8, 10.3, 10.6], "optB88-vdW": [0.14, 0.32, 9.3, 9.9, 10.3], "RPBE": [0.12, 0.31, 9.4, 10.0, 10.4], "bonds_at_the_saddle": "Ni–Cl 2.81 Å", "log10_prefactor": 12.7}, {"step": "NiCl* → Ni* + Cl*", "rev-vdW-DF2": [0.01, 0.23, 9.9, 10.4, 10.7], "r²SCAN+rVV10": [-0.02, 0.14, 10.9, 11.2, 11.4], "optB88-vdW": [0.05, 0.28, 9.5, 10.0, 10.4], "RPBE": [0.12, 0.37, 8.5, 9.1, 9.6], "bonds_at_the_saddle": "Ni–Cl 2.77 Å", "log10_prefactor": 12.4}, {"step": "Ni* → Ni(s)", "reaction_energy_eV": {"rev-vdW-DF2": -1.17, "r²SCAN+rVV10": -1.26, "optB88-vdW": -1.11, "RPBE": -1.05}}]}, {"dose": "O2", "sum": "2 Cl* → Cl2(g)", "steps": [{"step": "2 Cl* → Cl2(g)", "note": "No minimum was found for Cl2*, whose pieces stand for it.", "rev-vdW-DF2": [4.49, 4.49, -31.2, -23.0, -17.3], "r²SCAN+rVV10": [5.29, 5.29, -39.7, -30.1, -23.3], "optB88-vdW": [4.47, 4.47, -31.0, -22.8, -17.1], "RPBE": [3.5, 3.5, -20.7, -14.3, -9.9], "log10_prefactor": 16.5}]}]}, "competing_reactions": {"fastest_steps_of_each_reactant_and_ligand": {"NiCl2*": [{"step": "NiCl2* → NiCl* + Cl*", "values": "as above"}, {"step": "NiCl2* → NiCl2(g)", "rev-vdW-DF2": [3.18, 3.18, -16.5, -10.7, -6.7], "r²SCAN+rVV10": [-17.1, -11.3, -7.2], "optB88-vdW": [3.14, 3.14, -16.1, -10.4, -6.4], "RPBE": [1.83, 1.83, -2.2, 1.1, 3.3], "log10_prefactor": 17.2}], "O2*": [{"step": "O2* → 2 O*", "rev-vdW-DF2": [-3.28, 0.04, 12.4, 12.4, 12.5], "r²SCAN+rVV10": [-3.46, 0.01, 12.7, 12.7, 12.7], "optB88-vdW": [-3.27, 0.04, 12.3, 12.4, 12.4], "RPBE": [-3.09, 0.07, 12.0, 12.1, 12.2], "bonds_at_the_saddle": "O–O 1.51 Å", "log10_prefactor": 12.7}, {"step": "O2* → O2(g)", "rev-vdW-DF2": [1.67, 1.67, -0.8, 2.2, 4.2], "r²SCAN+rVV10": [1.82, 1.82, -2.5, 0.8, 3.1], "optB88-vdW": [1.73, 1.73, -1.4, 1.7], "RPBE": [0.91, 0.91, 7.3, 8.9, 10.0], "log10_prefactor": 16.9}]}, "the_precursor_alone": {"about": "One dose and purge of the precursor on the clean face at 400 °C, in rev-vdW-DF2's simulation.", "gases_given_off_less_taken_up_per_nm2": {"NiCl2(g)": -6.2, "Cl2(g)": 2.3, "[NiCl2]2(g)": -0.019}, "left_on_each_nm2": {"Cl*": 7.7}, "doubt": "For its gases to leave at 400 °C, the model's crowding has to weaken their binding: Cl2's by at least 2.2 eV. On a real face they may stay, or react in another way.", "one_of_its_routes": "NiCl2(g) → Ni(s) + 2 Cl*", "steps": [{"step": "NiCl2(g) → NiCl2*", "values": "as above"}, {"step": "NiCl2* → NiCl* + Cl*", "values": "as above"}, {"step": "NiCl* → Ni* + Cl*", "values": "as above"}, {"step": "Ni* → Ni(s)", "values": "as above"}]}, "by_thermodynamics": {"about": "Each reactant's most favourable overall reaction by itself or with the film, whatever its rate, among the calculated solids and this network's gases, by rev-vdW-DF2's free energy at 300 °C.", "NiCl2": {"reaction": "NiCl2(g) → NiCl2(s)", "electronic energy, and free energy at 200, 300 and 400 °C with each gas at 1 bar, in eV": {"rev-vdW-DF2": [-2.03, -1.04, -0.84, -0.64], "r²SCAN+rVV10": [-2.61, -1.61, -1.41, -1.22], "optB88-vdW": [-2.18, -1.18, -0.99, -0.79], "RPBE": [-0.91, 0.09, 0.29, 0.48]}, "agreement": "The functionals disagree on the sign at 300 °C, where they differ by up to 1.70 eV, or 193% of its mean size."}, "O2": {"reaction": "2 Ni(s) + O2(g) → 2 NiO(s)", "electronic energy, and free energy at 200, 300 and 400 °C with each gas at 1 bar, in eV": {"rev-vdW-DF2": [-2.99, -2.14, -1.96, -1.79], "r²SCAN+rVV10": [-5.02, -4.16, -3.99, -3.82], "optB88-vdW": [-3.4, -2.54, -2.37, -2.2], "RPBE": [-2.08, -1.22, -1.05, -0.88]}, "agreement": "The functionals agree on the sign at 300 °C, where they differ by up to 2.94 eV, or 126% of its mean size."}}, "decomposition_in_the_gas": {"method": "Single points in Gaussian bases in our DFT code, on PBE0-D3(BJ) structures, for the single steps that a search with the learned potential OrbMol-v2 found likeliest. Saddles have transition-state theory's rates, and bonds that break without one a ceiling, from rejoining at every collision. The rates are for 10 Pa of the vapour in 100 Pa of N2, and are forward ones alone, so less is lost where the products rejoin. Surfaces, chains and routes of several steps aren't counted, and can be far faster. Against 5 measured rates of silanes' and aluminium alkyls' eliminations at high pressure, the rates were off by a mean factor of 18.1 in ωB97M-V, 19.8 in PBE0-D3(BJ) and 86.0 in r²SCAN-D4. As free-energy barriers, in ωB97M-V, 8 differences between them of over 0.2 eV (0.68 on average) were 29% off, and 100% had the right sign. So ωB97M-V missed our pass mark (tenfold, with differences under 50% off and 85% right in sign). No transition metal's rate was checked, nor the slowing at low pressure. These rates aren't in the simulation.", "NiCl2": {"fastest_at_400_°C": "NiCl2 → NiCl + Cl", "doubts": ["These are the rates of the route through single NiCl2 alone, and neither the vapour's rate nor a ceiling on it: at 300 °C it's mostly oligomers, which may decompose far faster by themselves."], "log10 of the calculated channels' forward rate per second at 200, 300 and 400 °C": {"ωB97M-V": [-29.8, -21.9, -16.8], "PBE0-D3(BJ)": [-31.4, -23.2, -17.9], "r²SCAN-D4": [-35.1, -26.2, -20.6], "ωB97M(2)": [-28.6, -20.9, -16.0], "CCSD(T)": [-32.5, -24.1, -18.7]}, "notes_on_the_results": {"doubts": ["The splitting of Ni2Cl4 isn't counted as decomposition. In ωB97M-V, under 0.1% of the formula units in 10 Pa are single NiCl2 at 100 °C, and 96.7% at 400 °C. The total lacks their reactions with each other, and the oligomers' own channels."]}}, "O2": {"fastest_at_400_°C": "O2 → 2 O", "log10 of a ceiling on the calculated channels' forward rate per second at 200, 300 and 400 °C": {"ωB97M-V": [-48.3, -38.7, -32.0], "PBE0-D3(BJ)": [-49.1, -39.4, -32.5], "r²SCAN-D4": [-51.4, -41.2, -34.1], "ωB97M(2)": [-47.9, -38.4, -31.7], "CCSD(T)": [-45.8, -36.6, -30.2]}}}}, "simulated_growth": {"about": "Simulated every 25 °C. Growth is the metal's atoms a nm² in the last cycle, and counts from 0.15. It's unlimited, as in chemical vapour deposition, if it's over 30 or if a dose of the precursor by itself still deposits over a quarter as much after 200 to 1,900 s of it, on the shared steps, which lack any traps or routes that this cycle's add. That deposit may then still be changing, by tenfold or more. What one reactant deposits otherwise is named at about that share, and etching is a net loss of the metal. Such rates assume an endless supply of gas. Self-limited growth needn't be saturated, since the cycle may clear the residues that stop a reactant by itself. A window is where growth is self-limited, the metal's share of the deposit is within 9 at.% of the film's, the precursor doesn't go on depositing with its residues, and no foreign solid is named. One is named only if it's favoured at the end of every dose (in unlimited growth, of the precursor's), among the elements and the incomplete set of compounds, nearly all binary, that were calculated. The face also has to hold over one atom a nm² of each of its foreign elements, even if only in whole ligands, so a solid may be favoured within a window too. Of several, the one that gains most for each of its atoms is named, though another may be more stable. All four functionals put every checked deposition from a halide, a carbonyl or RuO4 too far uphill, by about half of its enthalpy's mean size, so a lack of growth, or etching, may be false even where they agree.", "doubt": "With O2 or O3 alone, all 12 checked published processes of Co, Cu, Ni and W gave oxides, which can't grow in these cycles, so the growth of metallic Ni is probably false. For this halide the functionals may err downhill. rev-vdW-DF2's enthalpy of NiCl2(g) → Ni(s) + Cl2(g) at 25 °C is 0.29 eV, 63% under CCSD(T)'s 0.78 (which uses the metal's measured sublimation), and optB88-vdW's is near it. So their growth, above all by the precursor alone, may be false or begin too cold. With no Hubbard U, rev-vdW-DF2 forms NiO from its elements with a static energy of -1.50 eV, 40% less in size than r²SCAN+rVV10's -2.51, so it may miss an oxide. NiO leaves as fast as its vapour pressure in the model allows at 550 to 650 °C in RPBE. That rate is an upper bound, and the pressure can be several powers of ten off, so any etching, onset or end of growth there is unsure. In rev-vdW-DF2 NiCl2's dose is over 10,000 times its vapour pressure at 50 to 275 °C, so it would probably just condense there. The model doesn't let it, so any growth there may be false. Near or below the simulated amounts of O*, DFT's layers rebuild the face or react, so their saturation is unsure, and a real face may go on reacting.", "rev-vdW-DF2": {"outcomes": {"50 to 350 °C": "no growth of Ni, with solid NiO favoured", "375 to 500 °C": "unlimited growth, with solid NiO favoured", "525 to 650 °C": "unlimited growth"}, "°C": [100, 150, 200, 250, 300, 350, 400], "Ni in a cycle": [0, 0, 0, 0, 0.018, 0.13, 0.54], "Ni from the precursor alone": [0.02, 0, 0, 0, 0.053, 0.41, 2.3], "at_350_°C_where_the_cycles_give_no_growth": {"left_on_each_nm2": {"O*": 9.4}}}, "r²SCAN+rVV10": {"outcomes": {"50 to 375 °C": "no growth of Ni, with solid NiO favoured", "400 to 650 °C": "self-limited growth, with solid NiO favoured"}, "°C": [100, 150, 200, 250, 300, 350, 400], "Ni in a cycle": [0, 0, 0, 0, 0, 0.038, 0.24], "Ni from the precursor alone": [0.013, 0, 0, 0, 0, 0, 0], "at_375_°C_where_the_cycles_give_no_growth": {"left_on_each_nm2": {"O*": 9.4}}}, "optB88-vdW": {"outcomes": {"50 to 375 °C": "no growth of Ni, with solid NiO favoured", "400 to 600 °C": "unlimited growth, with solid NiO favoured", "625 to 650 °C": "unlimited growth"}, "°C": [100, 150, 200, 250, 300, 350, 400], "Ni in a cycle": [0, 0, 0, 0, 0.0099, 0.07, 0.17], "Ni from the precursor alone": [0.017, 0, 0, 0, 0.028, 0.22, 1.1], "at_375_°C_where_the_cycles_give_no_growth": {"left_on_each_nm2": {"O*": 9.4}, "most_limiting_step": "NiCl* → Ni* + Cl*, in the dose and purge of NiCl2. Its barrier on the bare face is 0.28 eV. Made ten times faster both ways, it raises the growth a few cycles later from 0.1 to 0.17, the most of 2 tried that pile up no residue. Over the last 20 of 200 more cycles the mean growth is 0.17 with that haste, and 0.1 without. It makes a bare adatom, which real growth may not need."}}, "RPBE": {"outcomes": {"50 to 200 °C": "no growth of Ni, with solid NiO favoured", "225 to 575 °C": "no growth of Ni", "600 to 650 °C": "etching"}, "°C": [100, 150, 200, 250, 300, 350, 400], "Ni in a cycle": [0, 0, 0, 0, 0, 0, 0], "Ni from the precursor alone": [0, 0, 0, 0, 0, 0, 0], "at_400_°C_where_the_cycles_give_no_growth": {"left_on_each_nm2": {"O*": 5.8}, "most_limiting_step": "2 Cl* → Cl2(g), in the dose and purge of NiCl2. Its barrier on the bare face is 3.50 eV. Made ten times faster both ways, it raises the growth a few cycles later from 0.0011 to 0.01, the most of 2 tried that pile up no residue. Over the last 20 of 200 more cycles the mean growth is 0.01 with that haste, and 0.0011 without."}}, "rev-vdW-DF2, if every adsorbate crowds every other": {"50 to 350 °C": "no growth of Ni, with solid NiO favoured", "375 to 500 °C": "unlimited growth, with solid NiO favoured", "525 to 650 °C": "unlimited growth"}, "rev-vdW-DF2, if a metal atom can join or leave the film with one halogen, as at a kink": {"50 to 325 °C": "no growth of Ni, with solid NiO favoured", "350 to 500 °C": "unlimited growth, with solid NiO favoured", "525 to 650 °C": "unlimited growth"}}, "one_simulated_cycle": {"about": "Cycle 3 of rev-vdW-DF2's simulation at 375 °C, on each nm². Only the largest amounts are given.", "doses": [{"dose": "NiCl2", "gases_given_off_less_taken_up": {"O2(g)": 0.33, "NiCl2(g)": -0.26, "Cl2(g)": 0.041}, "left_after_its_purge": {"O*": 8.8, "Cl*": 0.44}}, {"dose": "O2", "gases_given_off_less_taken_up": {"O2(g)": -0.33, "Cl2(g)": 0.22}, "left_after_its_purge": {"O*": 9.4}}]}, "simulated_window_up_to_400_°C": {"rev-vdW-DF2": "none", "r²SCAN+rVV10": "none", "optB88-vdW": "none", "RPBE": "none", "agreement": "No functional has one.", "rev-vdW-DF2, if every adsorbate crowds every other": "none", "rev-vdW-DF2, if a metal atom can join or leave the film with one halogen, as at a kink": "none", "self-limited growth, without the window's other conditions": {"rev-vdW-DF2": "none", "r²SCAN+rVV10": "400 °C", "optB88-vdW": "none", "RPBE": "none"}}}